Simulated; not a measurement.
{"reaction": "PbF → Pb + F", "what": "Loss of F from lead monofluoride as a radical, in the gas", "about": "Each species is calculated as one uncharged molecule in vacuum, in its lowest form found, whatever its form in a real solid, liquid or vapour. Molecules are chosen to fill series, and some have never been made.", "series": ["Loss of F from MF as a radical, in the gas", "Loss of X from PbX as a radical, in the gas", "Loss of F from PbFₙ as a radical, in the gas"], "method": {"program": "The DFT code, in Gaussian basis sets, with all electrons and scalar relativity (X2C).", "structures": "Shapes, conformers and spins were searched with the learned potential OrbMol-v2. The lowest few of each spin were then relaxed in PBE0-D3(BJ), which also gave the harmonic vibrations. That used x2c-TZVPPall on C and H, and the energies' basis on other atoms.", "energies": "Single points on those structures, each with a search for lower electronic states, in x2c-TZVPPall (quadruple zeta from K on) with added diffuse functions, and with no counterpoise correction. Open shells are unrestricted, and so is a singlet where that lowers it. Each species has the spin that is lowest in ωB97M-V, which is the main method. ωB97M(2) is a double hybrid.", "CCSD(T)": "On restricted Hartree–Fock orbitals, in x2c-TZVPPall, plus MP2's change on going to x2c-QZVPPall with added diffuse functions. Hf to Hg instead have cc-pwCVTZ-PP and cc-pwCVQZ-PP, with core potentials. The valence is correlated, with any shells just under it, and the rest is frozen. It isn't extrapolated to a complete basis.", "thermal_terms": "An ideal gas at 1 bar, of rigid rotors with PBE0-D3(BJ)'s unscaled harmonic vibrations. The entropy of modes under about 100 cm⁻¹ is damped by Grimme's formula. Only one conformer counts, so entropies and free energies of floppy molecules are rough. All the methods share these terms, and the spin–orbit shift.", "charges_and_bond_orders": "Intrinsic charges and spin populations come from the DFT code's own form of intrinsic atomic orbitals, and bond orders are Wiberg–Mayer indices in similar orbitals.", "spin_orbit_coupling": "Its shift is that of self-consistent two-component PBE0, in a triple-zeta basis with spin–orbit core potentials on heavy atoms. A light degenerate radical has its first-order lowering instead, and a free F, Cl or Br atom has its hydride's shift plus that lowering (an atom's from the DFT code's built-in PBE atom)."}, "check_against_measurements": "On 36 measured main-group bond enthalpies (nearly all to H, halogens or alkyls, and none of them to Ga or In), ωB97M-V is off by a mean of 10 kJ/mol (3.1%), and passes the marks that were set beforehand. Its changes between like molecules are 18% off, and 40 of the 40 clear ones have the right sign. The other methods' mean errors are PBE0-D3(BJ) 4.7% on 39, r²SCAN-D4 5.4% on 39, ωB97M(2) 3.3%, CCSD(T) 3.3% on 38. Cases that the two ωB97M functionals were probably fitted to don't count for those.", "check_of_the_search": "Of 139 random reactions that were searched again, with 2.5 times the effort and other random starts, 0 of 263 species and 2 of 32 saddles came out over 4 kJ/mol lower. The largest fall in a barrier was 41 kJ/mol (13%). The reaction enthalpies moved by a mean of 0.1 kJ/mol (0.04%). That leaves out 1 whose repeat hadn't ended.", "doubts": ["PbF has a degenerate ground state, whose spin–orbit lowering (about 39 kJ/mol to first order) is treated only roughly, and may be missed in part or wholly. Every method shares that error.", "Pb has a degenerate ground state, whose spin–orbit lowering (about 110 kJ/mol to first order) is treated only roughly, and may be missed in part or wholly. Every method shares that error."], "products_less_reactants": {"enthalpy_at_298_K_kJ_per_mol": {"ωB97M-V": 390.7, "PBE0-D3(BJ)": 381.9, "r²SCAN-D4": 396.6, "ωB97M(2)": 389.5, "CCSD(T)": 383.7}, "agreement": "The 5 values agree on its sign. They span 15 kJ/mol, or 4% of ωB97M-V's.", "its_parts_kJ_per_mol": {"ωB97M-V electronic energy": 452.6, "spin–orbit shift": -62.3, "PBE0-D3(BJ) zero-point energy": -3.1, "heating to 298 K": 3.5}, "PBE0-D3(BJ)_entropy_at_298_K_J_per_mol_K": 84, "ωB97M-V_Gibbs_energy_at_1_bar_kJ_per_mol": {"298 K": 366, "500 K": 348, "700 K": 330}, "D3(BJ)_dispersion's_part_of_PBE0's_value_kJ_per_mol": 1.3}, "the_broken_bond_in_PBE0-D3(BJ)": {"ligand": "F", "distances_Å": {"Pb–F": 2.052}, "bond_order": 0.69, "relaxed_force_constant_N_per_m": 276, "ligand's_intrinsic_charge_e": -0.62, "ligand's_Bader_charge_e": -0.72, "electronic_energy_to_part_the_unrelaxed_fragments_kJ_per_mol": 443, "their_relaxation_afterwards_kJ_per_mol": {"the rest": 0, "the ligand": 0}}, "ceilings_on_the_rate": {"method": "A rough ceiling, as no path was searched: the equilibrium constant, times the rate at which the two products would rejoin if every collision of hard spheres 5 Å across did so, and at most kT/h. A barrier to rejoining, a change of spin or the need to line up makes the real rate lower, perhaps by powers of ten. It's the forward rate alone, in the high-pressure limit, so a small molecule at a reactor's pressure can be far slower, and a surface far faster. The rates aren't checked against measurements, and an error of 10 kJ/mol changes one 8-fold at 300 °C. The methods share their entropies, whose error can be tenfold too, and isn't in the spread.", "200 °C": {"log10_of_the_rate_per_s": {"ωB97M-V": -28.7, "PBE0-D3(BJ)": -27.7, "r²SCAN-D4": -29.4, "ωB97M(2)": -28.6, "CCSD(T)": -27.9}, "spread_across_methods_in_powers_of_ten": 1.6, "in_ωB97M-V": {"set_by": "the products' parting", "ΔH_kJ_per_mol": 392, "log10_of_the_prefactor_of_exp(−ΔH/RT)_per_s": 14.6}}, "300 °C": {"log10_of_the_rate_per_s": {"ωB97M-V": -21.2, "PBE0-D3(BJ)": -20.4, "r²SCAN-D4": -21.7, "ωB97M(2)": -21.1, "CCSD(T)": -20.6}, "spread_across_methods_in_powers_of_ten": 1.3, "in_ωB97M-V": {"set_by": "the products' parting", "ΔH_kJ_per_mol": 393, "log10_of_the_prefactor_of_exp(−ΔH/RT)_per_s": 14.6}}, "400 °C": {"log10_of_the_rate_per_s": {"ωB97M-V": -15.9, "PBE0-D3(BJ)": -15.2, "r²SCAN-D4": -16.4, "ωB97M(2)": -15.8, "CCSD(T)": -15.4}, "spread_across_methods_in_powers_of_ten": 1.1, "in_ωB97M-V": {"set_by": "the products' parting", "ΔH_kJ_per_mol": 393, "log10_of_the_prefactor_of_exp(−ΔH/RT)_per_s": 14.6}}}, "species": [{"species": "PbF", "name": "lead monofluoride", "formula": "FPb", "spin": "doublet", "⟨S²⟩_in_ωB97M-V": 0.753, "spins_tried": ["doublet", "quartet"], "starts_relaxed": {"by the learned potential": 18, "by DFT, until clearly higher": 2}, "in_PBE0-D3(BJ)": {"bonds_to_the_centre": [{"ligand": "F", "count": 1, "distances_Å": {"Pb–F": 2.052}, "bond_order": 0.69, "relaxed_force_constant_N_per_m": 276, "ligand's_intrinsic_charge_e": -0.62}], "centre's_charge_e": {"intrinsic": 0.62, "Bader": 0.72}, "centre's_intrinsic_spin_population": 0.97, "dipole_moment_D": 3.49, "highest_filled_level_eV": -4.76, "orbital_gap_eV": 1.79, "zero_point_energy_kJ_per_mol": 3.1, "entropy_at_298_K_J_per_mol_K": 250, "strongest_harmonic_infrared_bands_[cm⁻¹,km/mol]": [[519, 109]], "atoms_Å": "Pb 0.000 0.000 0.000; F -0.142 -2.033 0.237"}}, {"species": "Pb", "name": "lead atom", "formula": "Pb", "spin": "triplet", "⟨S²⟩_in_ωB97M-V": 2.004, "spins_tried": ["singlet", "triplet"], "electronic_energies_of_other_low_spins_over_this_one_kJ_per_mol": {"broken-symmetry singlet (a mixture of spins, with ⟨S²⟩ = 1.01 in ωB97M-V)": {"ωB97M-V": 20.3, "PBE0-D3(BJ)": 26.5, "r²SCAN-D4": 22.1, "ωB97M(2)": 25.0}}, "in_PBE0-D3(BJ)": {"centre's_intrinsic_spin_population": 2.0, "dipole_moment_D": 0.0, "highest_filled_level_eV": -4.8, "orbital_gap_eV": 1.74, "zero_point_energy_kJ_per_mol": 0.0, "entropy_at_298_K_J_per_mol_K": 175, "atoms_Å": "Pb 0.000 0.000 0.000"}}, {"species": "F", "name": "fluorine atom", "formula": "F", "smiles": "[F]", "spin": "doublet", "⟨S²⟩_in_ωB97M-V": 0.752}], "run_times": ["search over shapes, conformers and spins, with the learned potential OrbMol-v2 (2 atoms): 12 s on 4 vCPUs (AMD EPYC).", "PBE0-D3(BJ) relaxations and vibrations, in the DFT code, 3 runs (1 to 2 atoms): 4 to 147 s each on 4 vCPUs (AMD EPYC).", "single points in four functionals, with PBE0's charges and bond orders, in the DFT code, 4 runs (1 to 2 atoms): 3 to 71 s each on 4 vCPUs (AMD EPYC).", "PBE0 single points without and with spin–orbit coupling, in the DFT code, 3 runs (1 to 2 atoms): 3 to 16 s each on 4 vCPUs (AMD EPYC).", "CCSD(T) in a triple-zeta basis, and MP2 in a quadruple-zeta one, in the DFT code, 3 runs (1 to 2 atoms): 4 to 23 s each on 4 vCPUs (AMD EPYC).", "PBE0-D3(BJ) single points of the two unrelaxed fragments, in the DFT code (1 atoms): 10 s on 4 vCPUs (AMD EPYC)."]}